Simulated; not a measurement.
{"formula": "C7H5CuN5O3", "space_group": "P-1", "property": "electric field gradients and quadrupole couplings", "method": {"name": "r²SCAN+rVV10", "program": "dft", "known_error": "In our tests on 74 crystals, none a known magnet or with a U, 83 quadrupole couplings lay typically 10% from the measured ones, but small ones can be far off, and in four salts with nearly degenerate d orbitals Fe's Mössbauer splittings were mostly 1.6 to 3 times too large."}, "notes": ["The gradients are for atoms at rest. Vzz is the tensor's principal value of largest size. A coupling is the size of eQVzz/h, for the isotope's tabulated quadrupole moment Q (Stone, IAEA, INDC(NDS)-0833, 2021). A site's number counts its element's sites in the structure's order.", "The gradients are those of the magnetic state, whose order, uneven filling of the orbitals or slight distortion can give a site a gradient or an asymmetry that the structure's symmetry forbids. Where it makes a site's atoms differ, the largest is given. An NQR line leaves out the hyperfine field of that order, which would split it.", "Our tests had no ²H, and no ¹⁴N in a molecule. Where water or a CH₃, NH₃ or NH₄ group turns, a measured coupling is an average, and can be far smaller.", "The remaining notes are on the crystal's structure and ground state.", "r²SCAN binds monovalent Cu in oxides too weakly against divalent Cu and the metal, by about 0.1 eV for each Cu atom in our test against measurement. So it makes Cu₂O unstable against CuO and Cu, though the real one is stable.", "Without a U, the gap in r²SCAN+rVV10 of a compound with moments on an open d shell can be several times too narrow.", "r²SCAN+rVV10 can choose the wrong magnetic order, or give one to a crystal that really has none."], "caution": "Some of these results are doubtful; see the notes after them.", "values": {"sites": {"Cu": {"Vzz_1e21_V_per_m2": -14.5, "asymmetry": 0.18, "Vzz_axis": "at 82° to its shortest bond (to N)", "isotope": "63Cu", "quadrupole_coupling_size_MHz": 76.9, "highest_NQR_line_MHz": 38.6}, "C1": {"Vzz_1e21_V_per_m2": 3.28, "asymmetry": 0.31}, "C2": {"Vzz_1e21_V_per_m2": 2.73, "asymmetry": 0.81}, "C3": {"Vzz_1e21_V_per_m2": -2.57, "asymmetry": 0.17}, "C4": {"Vzz_1e21_V_per_m2": -2.65, "asymmetry": 0.27}, "C5": {"Vzz_1e21_V_per_m2": 4.47, "asymmetry": 0.67}, "C6": {"Vzz_1e21_V_per_m2": 3.43, "asymmetry": 0.19}, "C7": {"Vzz_1e21_V_per_m2": 3.99, "asymmetry": 0.77}, "O1": {"Vzz_1e21_V_per_m2": 9.81, "asymmetry": 0.75, "isotope": "17O", "quadrupole_coupling_size_MHz": 6.07, "highest_NQR_line_MHz": 1.67}, "O2": {"Vzz_1e21_V_per_m2": -11.9, "asymmetry": 0.89, "isotope": "17O", "quadrupole_coupling_size_MHz": 7.37, "highest_NQR_line_MHz": 1.98}, "O3": {"Vzz_1e21_V_per_m2": -13.5, "asymmetry": 0.29, "isotope": "17O", "quadrupole_coupling_size_MHz": 8.38, "highest_NQR_line_MHz": 2.47}, "N1": {"Vzz_1e21_V_per_m2": 7.97, "asymmetry": 0.41, "isotope": "14N", "quadrupole_coupling_size_MHz": 3.94, "highest_NQR_line_MHz": 3.36}, "N2": {"Vzz_1e21_V_per_m2": -9.02, "asymmetry": 0.3, "isotope": "14N", "quadrupole_coupling_size_MHz": 4.46, "highest_NQR_line_MHz": 3.68}, "N3": {"Vzz_1e21_V_per_m2": 2.09, "asymmetry": 0.64, "isotope": "14N", "quadrupole_coupling_size_MHz": 1.03, "highest_NQR_line_MHz": 0.94}, "N4": {"Vzz_1e21_V_per_m2": -5.59, "asymmetry": 0.14, "isotope": "14N", "quadrupole_coupling_size_MHz": 2.76, "highest_NQR_line_MHz": 2.17}, "N5": {"Vzz_1e21_V_per_m2": 2.13, "asymmetry": 0.68, "isotope": "14N", "quadrupole_coupling_size_MHz": 1.05, "highest_NQR_line_MHz": 0.97}, "H1": {"Vzz_1e21_V_per_m2": 3.39, "asymmetry": 0.09, "isotope": "2H", "quadrupole_coupling_size_MHz": 0.234, "highest_NQR_line_MHz": 0.181}, "H2": {"Vzz_1e21_V_per_m2": 2.78, "asymmetry": 0.04, "isotope": "2H", "quadrupole_coupling_size_MHz": 0.192, "highest_NQR_line_MHz": 0.146}, "H3": {"Vzz_1e21_V_per_m2": 2.56, "asymmetry": 0.05, "isotope": "2H", "quadrupole_coupling_size_MHz": 0.177, "highest_NQR_line_MHz": 0.135}, "H4": {"Vzz_1e21_V_per_m2": 2.73, "asymmetry": 0.06, "isotope": "2H", "quadrupole_coupling_size_MHz": 0.189, "highest_NQR_line_MHz": 0.144}, "H5": {"Vzz_1e21_V_per_m2": 3.35, "asymmetry": 0.1, "isotope": "2H", "quadrupole_coupling_size_MHz": 0.232, "highest_NQR_line_MHz": 0.179}}}, "structure": {"cell": {"a": 6.432, "b": 7.985, "c": 9.587, "alpha": 88.99, "beta": 73.14, "gamma": 67.84}, "sites": [["Cu", "2i", 0.2417, 0.208, 0.2061], ["C", "2i", 0.1038, 0.9238, 0.6653], ["C", "2i", 0.1282, 0.9196, 0.319], ["C", "2i", 0.1415, 0.5791, 0.0844], ["C", "2i", 0.2887, 0.7772, 0.9631], ["C", "2i", 0.3423, 0.6342, 0.3585], ["C", "2i", 0.4498, 0.344, 0.7127], ["C", "2i", 0.4683, 0.1785, 0.7665], ["O", "2i", 0.0843, 0.78, 0.7172], ["O", "2i", 0.2588, 0.2809, 0.4237], ["O", "2i", 0.2883, 0.9443, 0.6037], ["N", "2i", 0.1173, 0.736, 0.0391], ["N", "2i", 0.1309, 0.7662, 0.3737], ["N", "2i", 0.1385, 0.4445, 0.1326], ["N", "2i", 0.3195, 0.9525, 0.25], ["N", "2i", 0.43, 0.8317, 0.8984], ["H", "2i", 0.1437, 0.2542, 0.5034], ["H", "2i", 0.2804, 0.4524, 0.7244], ["H", "2i", 0.3407, 0.5088, 0.4035], ["H", "2i", 0.3174, 0.1468, 0.8226], ["H", "2i", 0.4162, 0.1985, 0.4252]], "relaxed_in": "r²SCAN+rVV10", "starting_structure": "a measured one from the Crystallography Open Database"}, "ground_state": {"method": "r²SCAN+rVV10", "program": "dft", "energy_above_hull_meV_per_atom": 256, "magnetic_order": "antiferromagnetic", "kind_of_order_is_decided_in_this_method": false}, "notes_on_the_results": {"notes": ["By Löwdin's projections, Cu's d orbitals hold 9.27 electrons, and dxy + dx²−y² − (dxz + dyz)/2 − dz² is −0.60, with z along the axis of Vzz. These counts move charge from anions to cations, so they compare only between sites with like neighbours, and to about 0.03 electron. A positive imbalance makes Vzz more positive, but uneven p orbitals, which aren't counted, often outweigh it.", "Where the asymmetry is near 1, Vzz's sign and axis say little.", "The remaining notes are on the crystal's structure and ground state.", "Its volume ends 7% smaller than in the measured structure from which it began. The calculation leaves out thermal and zero-point expansion.", "The magnetic order is undecided, since the lowest states are too close to rank with confidence.", "The gap depends on the order: in r²SCAN+rVV10 and on the same k-points, another state, with a net moment of 1.0 μB per formula unit, has a gap that is 0.12 eV narrower."]}, "run_times": {"this_property": ["r²SCAN+rVV10 single point with electric field gradients (42 atoms, 90 k-points, spin-polarised): 3.4 min on 16 vCPUs (Intel Xeon).", "r²SCAN+rVV10 single point (42 atoms, 90 k-points, spin-polarised): 3.5 min on 16 vCPUs (Intel Xeon).", "Together these used 1.8 vCPU-hours."]}}